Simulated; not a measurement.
{"fragment": "SiH3SiH2SiH2", "formula": "Si3H7", "covered_by": "I*, 7 in the cell, or 5.6 a nm²", "face": "tetragonal MoSi₂(112)", "about": "Part of a network of reactions for the thermal atomic layer deposition of MoSi2 on itself. The slab was cut from the crystal at rev-vdW-DF2's lattice (a = 3.215, c = 7.867 Å), and is 8.3 Å thick, with its lowest 57% of atoms held and Si outermost. In rev-vdW-DF2 it had the lowest surface energy of 19 endings of 9 low-index faces that aren't polar, each in its smallest cell, at chemical potentials midway between those of the film's equilibria with its two neighbouring solids. In rev-vdW-DF2's tests of this slab with Cl, CO and an adatom, a finer k-mesh than the energies' moved an energy of adsorption by up to 0.02 eV (1.8%), a wider cell (where the site was the same) by 0.03 eV (2.3%), and more held layers by 0.09 eV (7.4%), where the percentages are of those energies' mean size. Its outer atoms shift off their symmetric places, in patterns that lie within 0.02 eV a cell of one another. The film is taken to be this form of the crystal, though it may grow in another, or be amorphous.", "method": "Plane-wave PAW DFT in our DFT code. rev-vdW-DF2 made the structures and vibrations, from starts that learned potentials proposed, and r²SCAN+rVV10, optB88-vdW and RPBE are single points on those structures. optB88-vdW is close kin to rev-vdW-DF2, so their agreement shows little. RPBE has no dispersion, so it binds large fragments too weakly, to the slab and to each other. A star marks what is adsorbed. Energies are electronic, with no zero-point energy unless they say so. PET-MAD ran with D3 dispersion. The slab is Mo24Si60, with its lowest 48 atoms held, in a cell of 1.24 nm² by 27.5 Å, with a dipole correction. Its k-mesh is 2×2 shifted for structures and 3×3 for energies, which are extrapolated from a Gaussian smearing of 0.2 eV. Each energy had a search for lower electronic states. rev-vdW-DF2's also tested for a magnet, and the other methods have spin only where it found one. In a bond or a structure the slab's atoms are marked (s) and the layer's (l), and z is from the slab's highest atom under the layer alone. Atoms count as bonded within 1.22 times the sum of their covalent radii plus 0.1 Å, and hollows of different stacking aren't told apart. Wavenumbers are with the slab held still, so by the reduced mass the stretch of a bond to one of its atoms is too low, by up to about half where that atom is much the lighter. The layer is held still too, so the stretch of a heavy atom's bond to one of its light atoms can be several times too low. The layer's copies are spectators, and whatever the equation names is added to them. Every structure has that same count, which stay whole on the slab but are arranged anew, and its energy is taken against the layer alone, as its own search arranged it, which needn't be the lowest way. What is added can squeeze the spectators into the rest of a small cell, which can cost more than on a wide face at this coverage. Only a metal atom that is added, bare or in a complex, may bond to spectators, and not if one of its ligands is their like. Any other bond to one counts as another species, and so as another step. Whether such a layer would form, or last at a process's temperature, isn't tested here.", "the_layer_alone_in_rev-vdW-DF2": {"copies_by_their_bonds": {"I to 1 Si": 6, "I to 1 Mo and 2 Si": 1}, "it_rebuilds_the_face": "It moves atoms of the slab by up to about 1.0 Å."}, "known_errors": ["Against 9 binding energies of H, O and small molecules on Ru, Rh and Ir, derived from measurements, the mean absolute error was 0.33 eV (29% of the mean size) in rev-vdW-DF2, 0.49 (43%) in r²SCAN+rVV10, 0.33 (29%) in optB88-vdW and 0.29 (25%) in RPBE. In rev-vdW-DF2, all of them were too strong. RPBE's error is mostly that of NH₃ and two alkanes, which it binds too weakly or not at all. In rev-vdW-DF2, 7 differences between them of over 0.2 eV (0.61 on average) were 25% off, and 100% had the right sign. So rev-vdW-DF2 missed our pass mark (0.2 eV and 25%, with differences under 50% off and 85% right in sign). Trends between faces are barely tested. No measured case had a halogen, a precursor or a large ligand, or was on Mo or a compound.", "That check is of clean faces. Among spectators only two values were checked, water's binding among O on Ru and CO's barrier to burning among O on Rh (with 0.44 of a layer, against the measured 0.5), and the mean absolute error was 0.18 eV (20% of the mean size) in rev-vdW-DF2, 0.33 (37%) in r²SCAN+rVV10, 0.18 (21%) in optB88-vdW and 0.27 (30%) in RPBE. These are too few for a pass.", "A lower arrangement may exist. A fragment that is no step's reactant has seldom had such a start.", "Of 161 random states and tops on covered faces, a search twice as long from another seed found one lower by over 0.1 eV for 29 (18%), by 1.12 eV at most, and only a higher one for 25. It found one for 1 of the 2 that had none.", "In 14 random cases with no spin in the narrower cells, VASP's r²SCAN+rVV10 gave the saddles' heights over their two ends within 0.008 eV of this program's on average (1.0% of their mean size), and 0.04 eV at worst."], "search": "The learned potential PET-MAD relaxed 124 starts, and then 64 changes to the lowest. Some were set aside, as it bonded to a spectator (24 starts); one of the slab's atoms left its site (11 starts); a spectator rose out of contact with the slab (6 starts); it broke up (1 start); two spectators came within bonding distance (1 start). Another learned potential relaxed the lowest again. DFT relaxed 5 of the proposed structures.", "reaction": "3 SiH4(g) → SiH3SiH2SiH2* + 2.5 H2(g)", "its_energy_eV": {"covered": {"rev-vdW-DF2": -0.08, "r²SCAN+rVV10": -0.11, "optB88-vdW": -0.14, "RPBE": 1.69, "range": "1.83 eV, 362% of their mean size (0.06 eV without RPBE)", "signs": "differ, but only by RPBE's"}, "clean": {"rev-vdW-DF2": -1.02, "r²SCAN+rVV10": -1.05, "optB88-vdW": -1.06, "RPBE": -0.19}}, "rise_from_the_clean_face_eV": {"rev-vdW-DF2": 0.95, "r²SCAN+rVV10": 0.94, "optB88-vdW": 0.91, "RPBE": 1.88, "range": "0.97 eV, 83% of their mean size (0.04 eV without RPBE)", "signs": "agree"}, "in_rev-vdW-DF2": {"bonded": "Si to 1 Si", "bonded_on_the_clean_face": "Si to 1 Si", "bonds_to_the_slab_Å": {"Si1–Si(s)": [2.38]}, "own_bonds_Å": {"Si1–H2": 1.5, "Si1–H3": 1.5, "Si1–Si4": 2.36, "Si4–H5": 1.49, "Si4–H6": 1.51, "Si4–Si7": 2.35, "Si7–H8": 1.49, "Si7–H9": 1.49, "Si7–H10": 1.5}, "bader_charge_e": 0.07, "bader_charges_e": {"Si1": 1.34, "Si4": 1.28, "Si7": 1.96}, "work_function_eV": {"the_layer_alone": 5.22, "with_it": 5.05}, "wavenumbers_cm-1": "45 59 95 104 112 156 167 280 368 388 426 455 493 507 571 601 683 713 842 873 883 907 917 2057 2119 2135 2136 2148 2153 2158", "to_the_nearest_spectators_Å": ["H6–I(l) 3.13", "H5–I(l) 3.47", "Si1–I(l) 3.72"], "structure_Å": "Si1 0.00 0.00 2.21; H2 0.67 -1.07 3.01; H3 -1.48 -0.15 2.37; Si4 0.70 2.19 2.73; H5 2.19 2.23 2.77; H6 0.29 3.01 1.54; Si7 -0.15 3.15 4.70; H8 -0.69 4.52 4.45; H9 -1.24 2.31 5.29; H10 0.95 3.25 5.71; Si(s) 0.40 -0.14 -0.13; I(l) -1.18 5.72 0.98; I(l) 5.11 3.43 1.32; I(l) 3.69 -0.44 2.20"}, "notes_on_the_results": {"doubts": ["SiH3SiH2SiH2*, with the layer, moves an atom of the slab by about 0.93 Å, so it doesn't simply lie on the face as that was cut."]}, "run_times": ["a search for a fragment's layers with the learned potential PET-MAD (102 atoms): 2,400 s on 16 vCPUs (AMD EPYC).", "anneals by molecular dynamics, and relaxations with a learned potential, and not DFT (91 atoms): 99 s on one shared H100.", "relaxations with a learned potential, and not DFT, 2 runs (91 to 101 atoms): 1 to 2 s each on one shared H100.", "rev-vdW-DF2 relaxation of a slab in our DFT code, 10 runs (91 to 101 atoms): 82 to 261 s each on 16 vCPUs (AMD EPYC, Intel Xeon).", "rev-vdW-DF2 single point on a slab in our DFT code, with a search for lower electronic states, 4 runs (91 to 101 atoms): 32 to 467 s each on 16 vCPUs (AMD EPYC, Intel Xeon).", "a search for a fragment's poses with the learned potential PET-MAD (94 atoms): 526 s on 16 vCPUs (AMD EPYC).", "a search for a fragment's poses among spectators with the learned potential PET-MAD (101 atoms): 516 s on 16 vCPUs (Intel Xeon).", "r²SCAN+rVV10 single point on a slab in our DFT code, with a search for lower electronic states, 2 runs (91 to 101 atoms): 145 to 152 s each on 16 vCPUs (AMD EPYC).", "optB88-vdW single point on a slab in our DFT code, with a search for lower electronic states, 2 runs (91 to 101 atoms): 67 to 70 s each on 16 vCPUs (AMD EPYC, Intel Xeon).", "RPBE single point on a slab in our DFT code, with a search for lower electronic states, 2 runs (91 to 101 atoms): 53 to 124 s each on 16 vCPUs (Intel Xeon).", "rev-vdW-DF2 force constants of an adsorbate by finite differences in our DFT code, 2 runs (101 atoms): 390 to 2,168 s each on 16 vCPUs (AMD EPYC, Intel Xeon)."]}